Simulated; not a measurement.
{"formula": "Ba2BiInSe5", "space_group": "Cmc2_1", "property": "the gap and the moments in a hybrid functional", "method": {"name": "a hybrid functional, starting from the crystal as relaxed in r²SCAN+rVV10", "program": "dft", "settings": {"hybrid": "r2SCANh"}, "run_in": "r²SCANh", "as_run": ["The DFT code calculated the crystal as relaxed in r²SCAN+rVV10, with no atom moved, in r²SCANh, which has 10% exact exchange at every range, with the rest of exchange and correlation from r²SCAN."], "in_general": "Bands and any moments are made self-consistent in the hybrid from the ground state's magnetic order, with atoms held and without spin–orbit coupling. The less a crystal screens, the more exact exchange it needs. In our tests against 125 nonmagnetic solids' measured gaps, HSE06 was mostly nearer where PBE0 gave under 5 eV, which averaged 0.5 too wide. PBE0 was nearer above. Beyond 6.5 eV both fell short. The DFT code gives the levels and the moments, and our own scripts find the band edges among them.", "caveats": ["Spin–orbit coupling, which is left out, may narrow this gap. In our tests on 266 insulators with bismuth, pooled over methods from PBE and r²SCAN to hybrids and G₀W₀, it took 0.45 eV off the gap in the median, and up to 1.7."]}, "notes": ["The DFT code calculated the crystal as relaxed in r²SCAN+rVV10, with no atom moved, in r²SCANh, which has 10% exact exchange at every range, with the rest of exchange and correlation from r²SCAN."], "values": {"band_gap_by_r²SCANh_in_eV": 1.9}, "structure": {"cell": {"a": 4.325, "b": 19.093, "c": 13.23}, "sites": [["Ba", "4a", 0, 0.1134, 0], ["Ba", "4a", 0, 0.129, 0.3735], ["Bi", "4a", 0, 0.2163, 0.6632], ["In", "4a", 0, 0.442, 0.2438], ["Se", "4a", 0, 0.045, 0.6322], ["Se", "4a", 0, 0.2847, 0.0177], ["Se", "4a", 0, 0.3125, 0.32], ["Se", "4a", 0, 0.3585, 0.6843], ["Se", "4a", 0, 0.4957, 0.914]], "relaxed_in": "r²SCAN+rVV10", "starting_structure": "a measured one from the Crystallography Open Database"}, "notes_on_the_results": {"notes": ["Band gap (r²SCANh): 1.90 eV, indirect, from a point near k = (0.26, 1, 0) to Γ. The least direct gap is 2.19 eV, at Γ. Spin–orbit coupling, which is left out, may narrow this gap. In our tests on 266 insulators with bismuth, pooled over methods from PBE and r²SCAN to hybrids and G₀W₀, it took 0.45 eV off the gap in the median, and up to 1.7. r²SCAN+rVV10's own gap is 1.41 eV, and its least direct gap is 1.66 eV. Here k is in the reciprocal axes of the conventional cell."]}, "run_times": {"this_calculation": ["r²SCANh single point with band energies (18 atoms, 24 k-points, bands at 4 k-points): 52 s on 32 vCPUs (AMD EPYC)."]}}